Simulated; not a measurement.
{"property": "segregation of a dopant, solute or vacancy to a planar fault", "host": "Re", "host_structure": "hcp", "fault": "I2 stacking fault on (0 0 0 1)", "guest": "Ga on a site of Re", "series": ["Guests on sites of Re at the I2 stacking fault on (0 0 0 1) in hcp Re"], "definition": "A segregation energy is that of the cell with the guest at a site, less that with it at the reference, 12.3 Å from the fault's middle. A negative one means that the fault binds the guest.", "method": "r²SCAN, with plane waves and PAW, in a fixed periodic cell of 144 sites, in which the faults lie 27 Å apart and the guest 9.6 Å from its images. The learned potential PET-MAD, which knows no charge, relaxed 15 starts, with the guest or its neighbours pushed off each site. r²SCAN relaxed every atom, from each ideal site, keeping each start's symmetry. The plane waves faded out smoothly about a cutoff of 420 eV, with Gaussian smearing of 0.2 eV, and energies are taken to zero width. It was relaxed on 4×4×1 k-points, and its energy is on 7×7×2. The DFT code's search for lower electronic states ran on each final structure, on the coarser mesh, and included magnetic ones. PBEsol and RPBE repeated the main sites as single points on r²SCAN's structures, at 330 and 330 eV. The structures were scaled by 0.997 for PBEsol and 1.009 for RPBE, which brings the pure host to that functional's own volume. There is no spin–orbit coupling, and no vibration or temperature. Neighbours are listed out to 3.34 Å, or to 1.22 times the nearest one's distance if that is more.", "known_errors": "No segregation energy has been checked directly. The changes that they imply in an intrinsic fault's energy missed their check against four measured alloys of Cu and Ag, with 5 to 10% of solute: all fell, as measured, but the median error was 75% (8 mJ/m²), and the three of Cu fell too far. Wider or longer cells, or denser k-meshes, moved the energies of ten substitutional solutes in nonmagnetic elemental metals by 0.005 eV (5%) on average, and at most by 0.02. Larger cells weren't tried in compounds. A search with three times the starts and no symmetry changed one of 13 cases drawn at random, none of them an interstitial, by over 0.01 eV. That was Ni in TiN, by 0.06, which can leave its site in several directions. A metal's expansion is an estimate, corrected by the finer mesh's stress and a guessed stiffness, and can differ by 0.05 Å from its relaxed structure's.", "doubts": ["Some of these results are doubtful; see the notes after them."], "segregation_energy_on_the_site_nearest_the_fault's_middle_eV": {"r2SCAN": 0.177, "PBEsol": 0.156, "RPBE": 0.126}, "agreement": "The methods agree on the sign. They span 0.051, or 33% of their mean size.", "lowest_site_near_the_fault": {"height_ang": -3.36, "segregation_energy_eV": {"r2SCAN": -0.002, "PBEsol": -0.007, "RPBE": -0.017}}, "sites": [{"height_ang": -1.11, "segregation_energy_eV": {"r2SCAN": 0.177, "PBEsol": 0.156, "RPBE": 0.126}, "r2SCAN": {"without_the_guest": {"stacking": "cubic", "neighbours_ang": "3 Re at 2.731, 9 Re at 2.759", "bader_charge_e": -0.03}, "neighbours_ang": "3 Re at 2.775, 3 Re at 2.787, 6 Re at 2.801", "move_off_the_site_ang": 0.02, "bader_charge_e": 0.24, "segregation_on_the_coarser_mesh_eV": 0.189}}, {"height_ang": -3.36, "segregation_energy_eV": {"r2SCAN": -0.002, "PBEsol": -0.007, "RPBE": -0.017}, "r2SCAN": {"without_the_guest": {"stacking": "hexagonal", "neighbours_ang": "3 Re at 2.728, 9 Re at 2.759", "bader_charge_e": 0.03}, "neighbours_ang": "3 Re at 2.765, 5 Re at 2.774, 4 Re at 2.778", "move_off_the_site_ang": 0.04, "bader_charge_e": 0.2, "segregation_on_the_coarser_mesh_eV": 0.031}}, {"height_ang": -5.58, "segregation_energy_eV": {"r2SCAN": 0.106}, "r2SCAN": {"without_the_guest": {"stacking": "hexagonal", "neighbours_ang": "3 Re at 2.728, 3 Re at 2.749, 6 Re at 2.759", "bader_charge_e": 0.0}, "neighbours_ang": "4 Re at 2.750, 2 Re at 2.755, 6 Re at 2.777", "move_off_the_site_ang": 0.02, "bader_charge_e": 0.16, "segregation_on_the_coarser_mesh_eV": 0.123}}, {"height_ang": -10.04, "segregation_energy_eV": {"r2SCAN": 0.035}, "r2SCAN": {"without_the_guest": {"stacking": "hexagonal", "neighbours_ang": "3 Re at 2.735, 3 Re at 2.747, 6 Re at 2.759", "bader_charge_e": 0.0}, "neighbours_ang": "4 Re at 2.751, 2 Re at 2.756, 6 Re at 2.775", "move_off_the_site_ang": 0.01, "bader_charge_e": 0.16, "segregation_on_the_coarser_mesh_eV": 0.049}}, {"height_ang": -12.28, "role": "the reference", "stands_at_eV": 0.0, "r2SCAN": {"without_the_guest": {"stacking": "hexagonal", "neighbours_ang": "3 Re at 2.735, 3 Re at 2.747, 6 Re at 2.759", "bader_charge_e": 0.0}, "neighbours_ang": "3 Re at 2.751, 3 Re at 2.756, 6 Re at 2.774", "move_off_the_site_ang": 0.02, "bader_charge_e": 0.16}}], "change_in_the_fault's_energy_for_each_percent_of_those_sites_mJ_per_m2": {"about": "It's an estimate for dilute guests spread at random, with no segregation. One part sums the energies on the 6 atomic planes of Re nearest the fault, and is uncertain by about 5.1, from the reference alone. The other is from the clean fault's energies in the DFT code under biaxial strains of ±2%, as each per cent changes the lattice by −0.007%, taken as alike along all axes.", "r2SCAN": 13.7, "its_parts": {"from_the_sites": 13.7, "from_the_lattice": 0.0}}, "relaxation_volume_at_the_reference_from_the_cell's_pressure_r2SCAN_ang3": -0.3, "clean_fault_r2SCAN": {"energy_mJ_per_m2": 201, "expansion_along_the_normal_ang": 0.01, "volume_for_each_site_ang3": 14.71}, "perfect_crystal_r2SCAN": {"space_group": "P6_3/mmc (194)", "unstrained_cell_to_which_the_indices_refer": {"a_ang": 2.759, "b_ang": 2.759, "c_ang": 4.461, "alpha": 90.0, "beta": 90.0, "gamma": 120.0}, "bulk_modulus_at_fixed_shape_and_sites_GPa": 387}, "structures_r2SCAN": {"about": "The atoms are those nearest the guest, in Å from it, with z along the fault's normal.", "cell_ang": [[8.276, -4.778, 0.0], [0.0, 9.557, 0.0], [-1.379, -0.796, 26.776]], "at_a_height_of_-1.11_ang": ["Ga 0.000 0.000 0.000", "Re -0.003 -1.628 2.246", "Re -1.411 0.811 2.246", "Re 1.409 0.813 2.252", "Re -1.367 -0.789 -2.295", "Re 0.001 1.578 -2.298", "Re 1.367 -0.788 -2.298", "Re 1.399 2.424 -0.048", "Re 2.798 -0.001 -0.048", "Re 1.396 -2.426 -0.045", "Re -1.403 2.422 -0.045", "Re -1.403 -2.427 -0.046", "Re -2.803 -0.002 -0.046", "Re 2.740 -1.582 2.185", "Re 0.000 3.164 2.185", "Re -2.744 -1.584 2.185", "Re 0.000 -3.192 -2.266", "Re -2.764 1.596 -2.266", "Re 2.766 1.597 -2.271", "Re -0.003 -0.002 -4.563", "Re -1.383 -0.798 4.434", "Re -0.006 1.588 4.445", "Re 1.372 -0.799 4.445", "Re 4.128 2.383 0.003", "Re 1.381 -4.001 2.204", "Re -2.774 3.196 2.204", "Re -0.002 -4.773 0.002", "Re -4.135 2.384 0.002", "Re -1.386 -4.003 2.203", "Re -4.159 0.801 2.203"], "at_the_reference": ["Ga 0.000 0.000 0.000", "Re 1.374 0.793 2.246", "Re -0.005 -1.590 2.245", "Re -1.379 0.791 2.245", "Re 1.368 0.790 -2.257", "Re -0.006 -1.585 -2.256", "Re -1.375 0.787 -2.256", "Re -1.362 -2.416 -0.016", "Re 1.364 -2.415 -0.016", "Re -2.774 0.029 -0.016", "Re -1.410 2.389 -0.016", "Re 1.414 2.389 -0.015", "Re 2.775 0.030 -0.015", "Re 2.760 -1.599 2.212", "Re -0.005 3.190 2.212", "Re -2.771 -1.600 2.217", "Re 2.762 -1.601 -2.232", "Re -0.005 3.192 -2.232", "Re -2.775 -1.602 -2.237", "Re -0.003 -0.002 4.511", "Re -0.002 -0.001 -4.558", "Re -4.114 -2.375 -0.006", "Re 0.001 4.753 -0.007", "Re 4.117 -2.376 -0.007", "Re 1.377 -3.986 2.225", "Re -2.764 3.186 2.225", "Re 2.756 3.185 -2.238", "Re 4.136 0.794 -2.238", "Re -1.384 -3.987 2.222", "Re -4.145 0.795 2.222"]}, "notes_on_the_results": {"doubts": ["The two farthest sites differ by 0.035 eV, or 20% of the largest energy near the fault, so the reference is that uncertain."]}, "run_times": ["r²SCAN relaxation of the perfect crystal, in the DFT code (2 atoms): 23 s on 8 vCPUs (AMD EPYC).", "r²SCAN relaxation of a fault, with single points of it and of the perfect crystal, in the DFT code (12 atoms): 305 s on 16 vCPUs (AMD EPYC).", "a search of a guest's sites and forms on the learned potential PET-MAD (144 atoms): 71 s on 16 vCPUs (AMD EPYC).", "r²SCAN runs of the wide cell without a guest, in the DFT code, 2 runs (144 atoms): 223 to 672 s each on 16 vCPUs (AMD EPYC, AMD EPYC 9755).", "r²SCAN relaxation and single point of a guest at one site, in the DFT code, 5 runs (144 atoms): 2,628 to 6,969 s each on 16 vCPUs (AMD EPYC, Intel Xeon).", "PBEsol search for the perfect crystal's volume, in the DFT code (2 atoms): 11 s on 8 vCPUs (AMD EPYC).", "PBEsol single points on r²SCAN's structures, in the DFT code, 3 runs (144 atoms): 2,378 to 2,794 s each on 16 vCPUs (Intel Xeon, Intel Xeon Platinum 8375C).", "RPBE search for the perfect crystal's volume, in the DFT code (2 atoms): 14 s on 8 vCPUs (AMD EPYC).", "RPBE single points on r²SCAN's structures, in the DFT code, 3 runs (144 atoms): 832 to 1,152 s each on 16 vCPUs (AMD EPYC, Intel Xeon 6975P-C)."]}